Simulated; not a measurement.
{"formula": "CrNiPt2", "space_group": "I4/mmm", "property": "magnetocrystalline anisotropy and orbital moments", "method": {"name": "r²SCAN with spin–orbit coupling, in the projected form, by second variation, summed by tetrahedra", "program": "dft", "known_error": "On 20 ferromagnetic metals in our tests, given their measured structures and orders, it had the measured easy direction for 16 and the anisotropy constant within a factor of two for 10, but another order can reverse its sign. r²SCAN has no unique form for spins that can tilt. On 60 random magnets with small cells, in the DFT code but with smearing, older PAW data and coarser k-meshes, the spin–orbit part in its multicollinear form, which we trust less, differed from the projected form's by a median of 21%, and had the other sign for 6. In the projected form, second variation came within 10% of self-consistent runs for 56 of the 58 of those that had both."}, "notes": ["The anisotropy is for 0 K, and includes the dipolar energy. We haven't tested the orbital moments against measurements.", "The remaining notes are on the crystal's structure and ground state.", "r²SCAN puts the magnetic metals Cr, Fe and Co too low in energy beside many of their compounds, so one that has been made can seem unstable, most of all where that element is among its competing phases.", "r²SCAN can give a metal moments that are too large, or that the real one lacks, and can choose the wrong order."], "caution": "Some of these results are doubtful; see the notes after them.", "structure": {"cell": {"a": 3.848, "c": 7.393}, "sites": [["Cr", "2a", 0, 0, 0], ["Ni", "2b", 0, 0, 0.5], ["Pt", "4d", 0, 0.5, 0.25]], "relaxed_in": "r²SCAN", "starting_structure": "a calculated one from the Alexandria database"}, "values": {"anisotropy_constant_MJ_per_m3": 0.27, "anisotropy_energy_meV_per_magnetic_atom": 0.046, "easy_axis": "[1 −1 0]", "hard_axis": "[110]", "direction_is_clear_of_the_k_point_error": false, "orbital_moments_μB": {"spins along [1 −1 0]": {"Cr": 0.05, "Ni": 0.028}, "spins along c": {"Cr": 0.035, "Ni": 0.025}}}, "ground_state": {"method": "r²SCAN", "program": "dft", "energy_above_hull_meV_per_atom": 15, "magnetic_order": "antiferromagnetic"}, "notes_on_the_results": {"notes": ["In the calculated order, spins are opposed in half of the Cr–Ni pairs at 2.72 Å and in none at 3.70 Å. The real crystal's pattern can be another.", "Spin–orbit coupling is added to the collinear state by second variation. In r²SCAN the spin moments within atomic spheres are Cr ±2.95, Ni ±0.81 μB. The magnetic atoms are taken to be those of Cr and Ni.", "The easiest direction comes out as [1 −1 0]. Spins along c cost 0.046 meV per magnetic atom more, and along [110], the hardest, 0.397. The barrier between the first two is K = 0.270 MJ/m³, to within about 0.225 from the k-points and how they are summed. K is too near its error, so which direction is easier isn't settled. The order has less symmetry than the crystal, and this is for the domain whose spins are reversed by the shortest step along [1 −1 1] and kept by that along [111].", "In meV per magnetic atom, the energy along c less that along [1 −1 0] is made of +0.073 from spin–orbit coupling in second variation with smearing, +0.007 from removing the smearing and −0.033 from the dipolar fields between the atoms (without a sample's shape). Half the change in each element's spin–orbit energy is Cr +0.206, Ni +0.116, Pt −0.314. That splits what two elements cause together equally between them, and would add up to the first part if second order were exact. Here the shares add up to +0.008, which is far from it, so they are at best a rough guide to which element causes the anisotropy.", "Orbital moments are means over a site's atoms, projected on orthogonalised (Löwdin) atomic orbitals, in second variation, and positive where parallel to the atom's spin.", "The elements' parts nearly cancel, so second variation may be far off a self-consistent result.", "The dipolar part is summed over the spin density of the run without spin–orbit coupling. It leaves out each atom's field on itself, taking an atom to be all the points that lie nearest to it. With touching spheres as the atoms, it would be −0.032 meV per magnetic atom, in place of −0.033.", "In its projected form, r²SCAN sees the spin density only along the direction that is being tested, so a tilt of the spins away from that direction has no exchange field.", "The finest k-mesh has 10,368 points. The directions' energies are summed on it by tetrahedra, which have no smearing but converge more slowly with the k-mesh. The density, the spin and orbital moments and the elements' shares have a Gaussian smearing of 0.1 eV. The PAW data and the cutoff, of 627 eV, are the defaults of the DFT code."]}, "run_times": {"this_property": ["r²SCAN single point (8 atoms, 384 k-points, spin-polarised): 43 s on 4 vCPUs (Intel Xeon).", "NumPy and SciPy, dipolar sum over the spin density: 6 s on 4 vCPUs (Intel Xeon).", "r²SCAN single point with force-theorem magnetic anisotropy, continued from the converged state, 2 runs (8 atoms, 384 k-points, spin-polarised): 5.3 min (3,072-point k-mesh for the non-self-consistent bands) and 13 min (10,368-point k-mesh for the non-self-consistent bands) on 4 vCPUs (Intel Xeon).", "Together these used 77 vCPU-minutes."]}}